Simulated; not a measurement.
{"formula": "Mg3Nb2O8", "space_group": "Cmce", "property": "point defect", "of": {"defect": "Mg vacancy", "site": ["Mg", "8e", 0.25, 0.1305, 0.25]}, "method": {"name": "HSE06 supercell at one k-point, with the atoms held where r²SCAN left them after a search in PBEsol, and corrected for its size", "program": "VASP 6.6.1, with our DFT code for the band gap and the permittivities, and pydefect 0.10.1 for the correction", "known_error": "This sort of defect wasn't checked systematically, but donors' levels deeper than 0.1 eV were 0.3 eV from measured ones on average, and anion vacancies' 0.5 eV; it binds localised holes less deeply than our study in r²SCAN, by up to 2 eV in the widest gaps."}, "notes": ["VASP then ran HSE06 on six of the defect's structures and on the perfect cell, with the atoms held. Those are the states that were stable in r²SCAN or might become so, and the hybrid hasn't tested any other charge. The valence-band top is the perfect cell's highest level, moved by r²SCAN's step from its k-point to the true top, and the gap of 6.1 eV is HSE06's by our DFT code.", "At a charge of 0 or above, the vacancy's holes can bond the anions around it in many ways. So further starting structures brought those anions together, or moved one towards the empty site. The most promising new structures, if any, were also relaxed in r²SCAN, and count where it finds them clearly lower. A still lower one isn't ruled out.", "Only the nearest neighbours are listed, so longer bonds may be left out.", "In such a compound of Nb, HSE06's gap may be too wide as well as too narrow, and the levels' depths err with it.", "The remaining notes are on the crystal's structure and ground state.", "In a wide-gap oxide of Ti, V, Nb, Ta, Mo or W, the gap in r²SCAN is typically 0 to 15% below the measured edge of absorption, by our tests."], "caution": "Some of these results are doubtful; see the notes after them.", "structure": {"cell": {"a": 6.124, "b": 11.861, "c": 8.574}, "sites": [["Mg", "4a", 0, 0, 0], ["Mg", "8e", 0.25, 0.1305, 0.25], ["Nb", "8f", 0, 0.1246, 0.6176], ["O", "8f", 0, 0.0012, 0.2423], ["O", "8f", 0, 0.2434, 0.2322], ["O", "16g", 0.2418, 0.1162, 0.4917]], "relaxed_in": "r²SCAN", "starting_structure": "a guess, made by putting other elements into another crystal's structure, and relaxing or resizing it with learned potentials"}, "values": {"host_band_gap_eV": 6.11, "stable_charges": null, "transition_levels": [{"charges": "+3/+1", "above_valence_band_eV": null, "below_conduction_band_eV": null}, {"charges": "+1/-2", "above_valence_band_eV": null, "below_conduction_band_eV": null}]}, "ground_state": {"method": "r²SCAN", "program": "our DFT code", "energy_above_hull_meV_per_atom": 46, "magnetic_order": "none"}, "notes_on_the_results": {"notes": ["Charges from +4 to −2 were calculated, in a supercell of 78 atoms whose images lie 10.5 Å apart. There, at one mean-value k-point, away from Γ, VASP relaxed 59 defect structures with PBEsol, and then, with r²SCAN, the best at each charge that the defect held. A relaxation stops, often at its first step in the second functional, once it is predicted to gain under 4 meV more in the first or 8 meV in the second, and that gain is counted. One that runs out of steps may have up to 50 meV left. The size correction (after Kumagai and Oba) uses a static permittivity of 8.1 to 9.1 by axis. Of two sites it is on the one that is lowest at a charge of −2, by 0.04 eV in PBEsol. Its other charges were started only there, and on another site its levels may differ.", "The study in r²SCAN has these doubts. The closed shell at a charge of +2 came out unstable beside a stable open one, from whose structure it wasn't started. So a lower form or spin of it may have been missed, and its energy and levels aren't settled. The closed shell at a charge of 0 came out unstable beside a stable open one, from whose structure it wasn't started. So a lower form or spin of it may have been missed, and its energy and levels aren't settled. By this method a hole also traps itself in the perfect crystal, by 0.57 eV, so no more than the rest of its depth binds it to the defect. The hybrid ran only on its structures, so a level beside a charge of +2 and 0 isn't settled here either.", "As the Fermi level rises through the gap, the defect's charge seems to go from +3 to +1, then −2. (+3/+1) isn't settled, and came out 0.57 eV above the valence-band top and 5.54 eV below the conduction-band bottom. It takes more than one electron at once (negative U), and there the charge +2 lies 0.65 eV higher. (+1/−2) isn't settled, and came out 1.66 eV above the valence-band top and 4.46 eV below the conduction-band bottom. It takes more than one electron at once (negative U), and there the charge 0 lies 0.25 eV higher and −1 lies 0.29 eV higher.", "Counting from the valence-band top, the study from r²SCAN's energies, in the same gap, has (+3/+1) at 0.62 eV; (+1/−1) at 1.57 eV; (−1/−2) at 1.67 eV. That study's energy at a charge of −1 isn't plain r²SCAN's, whose self-interaction tends to spread a carrier. The trapped hole's energy is taken from its orbital, as calculated in the same structure without that carrier. Not all of that study's levels are settled.", "At a charge of −2, its 6 nearest O (at first 2.04 to 2.17 Å away) move about 0.2 Å outwards. At a charge of +1, with one unpaired electron and 88% of the atoms' spin on two O, one O atom nearby moves 2.8 Å towards the site, and then has 1 Nb at 1.81 Å and 1 Mg at 2.07 Å, while one other O atom moves 2.2 Å, and two O have formed a bond of 1.38 Å. At a charge of +3, with one unpaired electron and 72% of the atoms' spin on two O, one O atom nearby moves 2.9 Å towards the site, and then has 1 Nb at 1.90 Å, 1 Mg at 2.09 Å and 1 O at 2.31 Å, while one other O atom moves 2.1 Å towards the site, and 3 atoms have between them formed 2 O–O bonds of 1.43 Å.", "At a charge of +1, HSE06 leaves a force of 2.3 eV/Å, net of any in the perfect cell, on an atom, so that state might gain up to some tenths of an eV by relaxing. With self-interaction taken out, the study in r²SCAN traps a hole 1.67 eV from the valence-band top, at a charge of −1. Methods can differ by half an eV or more on such a carrier, even on one structure."]}, "run_times": {"this_property": ["Our DFT code, r²SCAN single point (26 atoms, 45 k-points): 11 s on 4 vCPUs (Intel Xeon).", "Our DFT code, HSE06 single point with band energies (26 atoms, 3×3×3 k-mesh, bands at 4 k-points): 2.0 min on 16 vCPUs (Intel Xeon).", "Our DFT code, r²SCAN single point with band energies (26 atoms, 90 k-points, bands at 4 k-points): 23 s on 4 vCPUs (Intel Xeon).", "Our DFT code, r²SCAN DFPT Γ-point phonons, permittivity and Born charges with their ground state (26 atoms, 45 k-points, further k-points of its own for the field's response): 55 s on 16 vCPUs (AMD EPYC).", "pydefect, finite-size charge corrections, 67 runs: 1 to 5 s each on 4 vCPUs, summing to 2.8 min.", "Its runs, timed or not, include those on the perfect crystal, and the semilocal search for the defect's structures."]}}